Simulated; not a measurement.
{"formula": "SrCu4Sn2", "space_group": "I4/mcm", "property": "electric field gradients and quadrupole couplings", "method": {"name": "r²SCAN", "program": "dft", "known_error": "In our tests on 74 crystals, 83 quadrupole couplings of various elements lay typically 10% from the measured ones, and within 25% four times in five, though small ones can be far off."}, "notes": ["The gradients are for atoms at rest. Vzz is the tensor's principal value of largest size. A coupling is the size of eQVzz/h, for the isotope's tabulated quadrupole moment Q (Stone, IAEA, INDC(NDS)-0833, 2021).", "Spin–orbit coupling is left out, which can move the gradients at and beside Sn. In our tests it moved some heavy elements' by next to nothing, and Bi's in Bi₂Se₃ by over half."], "caution": "Some of these results are doubtful; see the notes after them.", "structure": {"cell": {"a": 8.182, "c": 7.737}, "sites": [["Sr", "4a", 0, 0, 0.25], ["Cu", "16l", 0.1334, 0.6334, 0.1605], ["Sn", "8h", 0.3372, 0.8372, 0]], "relaxed_in": "r²SCAN", "starting_structure": "a calculated one from the Materials Project"}, "values": {"sites": {"Sr": {"Vzz_1e21_V_per_m2": 8.19, "asymmetry": 0.0, "isotope": "87Sr", "quadrupole_coupling_size_MHz": 60.4, "highest_NQR_line_MHz": 10.1}, "Cu": {"Vzz_1e21_V_per_m2": -2.3, "asymmetry": 0.56, "Vzz_axis": "at 18° to its shortest bond (to Cu)", "isotope": "63Cu", "quadrupole_coupling_size_MHz": 12.2, "highest_NQR_line_MHz": 6.44}, "Sn": {"Vzz_1e21_V_per_m2": -8.11, "asymmetry": 0.05}}}, "ground_state": {"method": "r²SCAN", "program": "dft", "energy_above_hull_meV_per_atom": 34, "magnetic_order": "none"}, "notes_on_the_results": {"notes": ["At Cu, a coarser mesh of k-points changes the gradient by 14%.", "By Löwdin's projections, Cu's d orbitals hold 9.77 electrons, and dxy + dx²−y² − (dxz + dyz)/2 − dz² is +0.02, with z along the axis of Vzz. These counts move charge from anions to cations, so they compare only between sites with like neighbours, and to about 0.03 electron. A positive imbalance makes Vzz more positive, but uneven p orbitals, which aren't counted, often outweigh it.", "At Sr and Sn, a coarser mesh of k-points may change the gradient by up to a quarter, or by 0.04 × 10²¹ V/m² where it is small."]}, "run_times": {"this_property": ["r²SCAN single point with electric field gradients (14 atoms, 9×9×9 k-mesh): 10 s on 16 vCPUs (AMD EPYC).", "r²SCAN single point with electric field gradients (14 atoms, 7×7×7 k-mesh): 26 s on 4 vCPUs (AMD EPYC).", "r²SCAN single point (14 atoms, 7×7×7 k-mesh): 44 s on 4 vCPUs (AMD EPYC).", "Together these used 7.3 vCPU-minutes."]}}